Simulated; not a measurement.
{"formula": "La4Co3O10", "space_group": "P2_1/c", "property": "surface energy and work function", "of": {"face": "(1 0 -1)", "termination": "O (out of LaO2), with La0.5O0.5 (out of LaO2) at 0.56 Å, La0.5O1.5 (out of LaO2) at 0.99 Å, Co at 1.33 Å, LaO (out of LaO2) at 1.58 Å, O at 1.76 Å, Co at 2.09 Å, O at 2.41 Å, LaO2 at 2.61 Å, Co at 2.84 Å, LaO2 at 3.19 Å, LaO2 at 3.62 Å, Co at 3.97 Å, LaO2 at 4.20 Å and O at 4.40 Å beneath it as cut"}, "method": {"name": "r²SCAN on a slab", "program": "dft", "known_error": "In our r²SCAN tests on four faces of Fe and Ni, work functions were 0.25 to 1.0 eV too low, and Fe's mean surface energy matched measurement; other magnets' are untested."}, "notes": ["The surface stress is rough: in our test on one face of a metal, it went from 0.8 to 1.9 N/m with the mesh and the thickness.", "The moments are sizes, for each element's outermost atoms, however deep those lie. Each is within a sphere whose radius is about 0.4 of its atom's shortest bond, so a change in that bond at the face changes the value by that alone.", "The cut isn't flat, but goes round some atoms.", "The slab's atoms weren't shaken in DFT, so any distortion that orders the orbitals at the face may have been missed. In our tests with a U on six faces whose ions have a choice of orbitals, shaking lowered two surface energies, by 12 and 23%.", "The slab is bare and stoichiometric. A learned potential (PET-OMat) chose its cut and starting positions, from which r²SCAN relaxed it, with its middle held. A reconstruction may have been missed, and no other thickness was tried.", "The remaining notes are on the crystal's structure and ground state.", "Without a U, r²SCAN can turn an insulating oxide or halide with moments into a metal.", "r²SCAN can give a metal moments that are too large, or that the real one lacks, and can choose the wrong order.", "r²SCAN puts the magnetic metals Cr, Fe and Co too low in energy beside many of their compounds, so this crystal's energy above the hull may be too high."], "caution": "Some of these results are doubtful; see the notes after them.", "structure": {"cell": {"a": 14.528, "b": 5.457, "c": 5.36, "beta": 101.16}, "sites": [["La", "4e", 0.1346, 0.0002, 0.5482], ["La", "4e", 0.3989, 0.0113, 0.6972], ["Co", "2a", 0, 0, 0], ["Co", "4e", 0.2766, 0.5016, 0.6329], ["O", "4e", 0.0189, 0.2161, 0.7249], ["O", "4e", 0.1325, 0.5614, 0.5711], ["O", "4e", 0.2662, 0.2494, 0.8769], ["O", "4e", 0.2926, 0.7497, 0.3913], ["O", "4e", 0.4354, 0.043, 0.2158]], "relaxed_in": "r²SCAN", "starting_structure": "a calculated one from the Materials Project", "slab": {"atoms": 136, "thickness_A": 10.6, "surface_cell": {"a": 5.46, "b": 28.96, "gamma": 90.0}}}, "values": {"surface_energy_J_per_m2": 1.42, "work_function_eV": 3.94, "tensile_surface_stress_averaged_over_directions_N_per_m": 1.1, "outer_atoms_move_out_from_slab_middle_A": {"O": -0.15}, "moment_within_spheres_of_topmost_atoms_μB": {"Co": 2.08}, "their_moment_within_spheres_in_the_crystal_μB": {"Co": 2.1}}, "ground_state": {"method": "r²SCAN", "program": "dft", "energy_above_hull_meV_per_atom": 4, "magnetic_order": "ferromagnetic"}, "notes_on_the_results": {"notes": ["The slab was started in the crystal's magnetic order, and no other was tried at the face. Some Co atoms near a face lost over 1.5 μB. That may be real, but the run may also have settled in a higher state, which would make its values false.", "The cut breaks 22.8 La–O (2.47 to 2.98 Å) and 8.9 Co–O (1.92 to 2.28 Å) bonds per nm², besides 2.5 La–O (3.15 Å) contacts, for the two new faces together.", "In r²SCAN+U (U = 2.3 eV on Co) the crystal is a metal. Here it's relaxed and cut without the U, which our slabs keep only for closed shells, or for magnets with a clear gap. The slab's d or f electrons may still have settled in other orbitals than the crystal's, which isn't checked directly.", "Another cut of this face gives 1.44 J/m².", "The remaining notes are on the crystal's structure and ground state.", "The crystal's relaxation began in space group P2_1/c with 68 atoms in the primitive cell, and ended within 0.03 Å of a smaller cell in that group."]}, "run_times": {"this_property": ["The learned potential PET-OMat, first guess at the structure, which DFT may not use (68 atoms): 10 s on 4 vCPUs (Intel Xeon).", "The learned potential PET-OMat, screening and relaxations of candidate slabs, 6 runs: from 11 s (at most 96 atoms) to 8.3 min (at most 153 atoms, 4 faces) on 16 vCPUs, summing to 18 min.", "r²SCAN relaxation in a fixed cell, 2 runs (spin-polarised, cell with vacuum): 3.8 min (68 atoms, 49 k-points, 8 steps) and 38 min (136 atoms, 14 k-points, 12 steps) on 16 vCPUs (AMD EPYC).", "r²SCAN relaxation in a fixed cell, 3 runs (136 atoms, 14 k-points, spin-polarised, cell with vacuum): from 12 min (8 steps) to 33 min (14 steps) on 32 vCPUs, summing to 63 min.", "r²SCAN single point, 5 runs (spin-polarised): from 5.2 min (68 atoms, 264 k-points) to 17 min (136 atoms, 20 k-points, cell with vacuum) on 16 vCPUs (AMD EPYC), summing to 41 min.", "r²SCAN single point, 3 runs (136 atoms, spin-polarised, cell with vacuum): from 8.6 min to 14 min (both of those: 22 k-points) on 32 vCPUs, summing to 33 min.", "r²SCAN single point with band energies (136 atoms, 20 k-points, bands at 14 k-points, spin-polarised, cell with vacuum): 21 min on 16 vCPUs (AMD EPYC).", "Together these used 84 vCPU-hours.", "These runs were for 5 cuts of its faces together."]}}